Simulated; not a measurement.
{"formula": "Ni2Cu", "space_group": "P-3m1", "property": "magnetic moments under pressure", "method": {"name": "r²SCAN, from cells of slightly less and more volume with the shape and atoms relaxed, at 0 K", "program": "dft", "known_error": "In our tests of r²SCAN on three strongly magnetic metals, the net moment's fall with pressure was within 12% of the measured one in two of them, but three times too small in YFe₂, and in 29 crystals whose d ln m/d ln V was 1 or more, another meta-GGA found no magnetic order in half, and typically differed by a factor of two in the rest."}, "notes": ["The remaining notes are on the crystal's structure and ground state.", "r²SCAN can give a metal moments that are too large, or that the real one lacks, and can choose the wrong order."], "values": {"log_moment_slope_with_log_volume": 1.22, "hydrostatic_bulk_modulus_GPa": 197}, "structure": {"cell": {"a": 2.474, "c": 6.104}, "sites": [["Ni", "2d", "1/3", "2/3", 0.3376], ["Cu", "1a", 0, 0, 0]], "relaxed_in": "r²SCAN", "starting_structure": "a calculated one from the Alexandria database"}, "ground_state": {"method": "r²SCAN", "program": "dft", "energy_above_hull_meV_per_atom": 37, "magnetic_order": "ferromagnetic"}, "notes_on_the_results": {"notes": ["With 2% less and more volume (steps of 0.02 in ln V), and the shape and atoms relaxed, in the same magnetic order, the pressure changes by +4.15 and −3.74 GPa, which is a bulk modulus of 197 GPa. Each 1% of volume changes a by 0.33% and c by 0.34%.", "The integral of the spin density's size, which is 0.54 μB per atom, changes by −2.40% when squeezed and by +2.47% when stretched, so d ln m/d ln V is 1.22. The net moment changes by −0.027 and +0.028 μB per formula unit."]}, "run_times": {"this_property": ["r²SCAN relaxation in a fixed cell, 7 runs (3 atoms, 6,561 k-points, spin-polarised): from 16 s to 23 s (both of those: 3 steps) on 16 vCPUs (AMD EPYC), summing to 2.2 min."]}}